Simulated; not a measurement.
{"formula": "Zn2TaN3", "space_group": "Cmc2_1", "property": "spin–orbit splittings at the band edges", "method": {"name": "r²SCAN with spin–orbit coupling", "program": "dft", "known_error": "In our tests on 11 semiconductors with no atom heavier than tellurium, r²SCAN's split-off energies were typically 5% under the measured ones (in Carrier and Wei, arXiv:cond-mat/0403409), while its gaps are usually too narrow, and its spin splittings have had only one test against measurement (Sakano et al., arXiv:1205.3005)."}, "notes": ["The bands, and so the gap, were made self-consistent with spin–orbit coupling, with no atom moved.", "Coordinates of k are in the reciprocal axes of the conventional cell.", "The remaining notes are on the crystal's structure and ground state.", "The gap in r²SCAN is typically 20 to 30% too narrow, by our tests."], "structure": {"cell": {"a": 9.797, "b": 5.733, "c": 5.377}, "sites": [["Zn", "8b", 0.172, 0.1617, 0], ["Ta", "4a", 0, 0.3299, 0.4903], ["N", "4a", 0, 0.3462, 0.8588], ["N", "8b", 0.1596, 0.1699, 0.3776]], "relaxed_in": "r²SCAN", "starting_structure": "a calculated one from the Materials Project"}, "values": {"r²SCAN_gap_without_the_coupling_eV": 2.66, "r²SCAN_gap_with_the_coupling_eV": 2.62, "valence_top_at": "near k = (0, 0.67, 0)", "conduction_bottom_at": "near k = (1, 0.01, 0)", "valence_spin_splitting_meV": 24, "conduction_spin_splitting_meV": 2, "conduction_spin_splitting_coefficient_α_eV_Å": 0.09}, "measured": ["Measured on Zn2TaN3 (alloy, P63mc): band gap 2.4 eV (film, UV-Vis absorption)."], "ground_state": {"method": "r²SCAN", "program": "dft", "energy_above_hull_meV_per_atom": 0, "magnetic_order": "none"}, "notes_on_the_results": {"notes": ["Without the coupling, neither edge is a threefold level that lies clear of the other bands, so no split-off energy is given.", "Spins at the valence edge: the band's two branches lie 24 meV apart, with their spins along [1 0 0]. The edge is a valley away from the k-points at which time reversal makes them meet, so it has no Rashba coefficient.", "Spins at the conduction edge: the band's two branches lie 2.1 meV apart. The edge lies 0.011 Å⁻¹ from the zone-boundary point k = (1, 0, 0), where time reversal makes them meet, and under 1 meV lower than the band there. Near that point they part by 2αk, with a linear coefficient α of 0.09 eV Å along [0 1 0], 0.06 along [1 0 0], and next to nothing at right angles to both. The spins turn the opposite way to k as k goes round the point, in Dresselhaus's pattern. Their component along any one axis makes up at most 73% of their squared length, with each direction of k weighted by its splitting squared."]}, "run_times": {"this_property": ["r²SCAN+SOC single point with band energies (12 atoms, 72 k-points, with a search for the band edges): 1.7 min on 16 vCPUs (Intel Xeon)."]}}